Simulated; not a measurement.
{"formula": "Zn2P4O12·8H2O", "space_group": "P-1", "property": "band gap", "method": {"name": "HSE06, without phonons or spin–orbit coupling, but for the values that name the coupling", "program": "dft"}, "notes": ["Coordinates of k are in the reciprocal axes of the conventional cell.", "The remaining notes are on the crystal's structure and ground state.", "A real form can lie above another if it is made at high pressure or temperature. DFT can also misrank two forms, as r²SCAN puts rutile above anatase, and hcp Co above bcc."], "caution": "The crystal's structure or ground state is in some doubt; see the notes after the results.", "structure": {"cell": {"a": 7.066, "b": 7.121, "c": 8.619, "alpha": 101.37, "beta": 106.19, "gamma": 96.43}, "sites": [["Zn", "1a", 0, 0, 0], ["Zn", "1g", 0, 0.5, 0.5], ["H", "2i", 0.0228, 0.3553, 0.7778], ["H", "2i", 0.1685, 0.5441, 0.2601], ["H", "2i", 0.1997, 0.7724, 0.8679], ["H", "2i", 0.2527, 0.324, 1.0216], ["H", "2i", 0.2702, 0.1704, 0.8721], ["H", "2i", 0.3323, 0.8755, 0.0542], ["H", "2i", 0.4214, 0.652, 0.1802], ["H", "2i", 0.4868, 0.4789, 0.712], ["P", "2i", 0.2703, 0.1749, 0.4157], ["P", "2i", 0.34, 0.9054, 0.6302], ["O", "2i", 0.0452, 0.5605, 0.2872], ["O", "2i", 0.1679, 0.1314, 0.2351], ["O", "2i", 0.1729, 0.2227, 0.9225], ["O", "2i", 0.1975, 0.8133, 0.9826], ["O", "2i", 0.2027, 0.7487, 0.6566], ["O", "2i", 0.2429, 0.3515, 0.5275], ["O", "2i", 0.2143, 0.9851, 0.4796], ["O", "2i", 0.395, 0.5221, 0.1972], ["O", "2i", 0.4461, 0.0705, 0.7771], ["O", "2i", 0.5082, 0.1949, 0.4521]], "relaxed_in": "r²SCAN", "starting_structure": "a measured one from the Crystallography Open Database"}, "values": {"band_gap_eV": 6.97, "gap_type": "indirect", "valence_top_at": "zone-boundary point k = (0.5, 0.5, −0.5)", "conduction_bottom_at": "Γ", "least_direct_gap_eV": 7.11, "least_direct_gap_at": "Γ", "band_gap_with_spin_orbit_eV": 6.97}, "ground_state": {"method": "r²SCAN", "program": "dft", "energy_above_hull_meV_per_atom": 22, "band_gap_eV": 5.58, "magnetic_order": "none"}, "notes_on_the_results": {"notes": ["Spin–orbit coupling doesn't change the gap in r²SCAN on this structure, and so is taken not to change HSE06's.", "The remaining notes are on the crystal's structure and ground state.", "The crystal lies 22 meV per atom above another structure of this formula, one from the Materials Project in space group P2_1/c."], "on_the_method": {"known_error": "In our tests on 19 crystals other than halides to which it gave over 6 eV, HSE06 missed the measured gap, mostly an edge of absorption, by 0.65 eV on average, and was usually too narrow."}}, "run_times": {"this_property": ["HSE06 single point with band energies (42 atoms, 18 k-points, bands at 6 k-points): 26 s on 16 vCPUs (AMD EPYC).", "r²SCAN+SOC single point with band energies (42 atoms, 36 k-points, with a search for the band edges over many further k-points): 34 s on 16 vCPUs (AMD EPYC).", "Together these used 16 vCPU-minutes.", "Of these, the runs added for a study of the band edges with spin–orbit coupling (methods run: r²SCAN+SOC) used 9.1 vCPU-minutes.", "A calculation may also rest on runs that weren't added for it."]}}